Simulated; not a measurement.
{"film": "amorphous In–Zn oxide (In:Zn = 5:1)", "defect": "one Cl in place of an O", "method": "Plane-wave PAW DFT in our DFT code, at the one k-point (¼, ¼, ¼) and at the film's own fixed lattice. r²SCAN found the structures, with the middle of a smooth cutoff at 330 eV in the searches and then at 540 eV. HSE06, DD-PBE0 and HISS are single points at those structures, at 510 eV. DD-PBE0 has 1/ε∞ = 0.244 of exact exchange, by the film's calculated ε∞, and HISS is a double range-separated hybrid. An even number of electrons was relaxed without spin, and then tested for a lower magnetic state in r²SCAN, but not in the hybrids. \"HSE06, relaxed\" is no single point, but has each structure converged again in HSE06. At each charge DFT relaxed starting structures about the site. Where a first round of those gave a form of the wanted sort, with an even number of electrons, a learned potential proposed more. The lowest form of that sort was taken, which needn't be the lowest in the cell. Where hops were searched, it then settled, step by step, into any lower minimum that it reaches with its charge kept, either over less than 0.2 eV or, if that minimum is no hop away, by a way no higher than its lowest hop. The film wasn't annealed about it. At +1 it's the ion Cl⁻ at the chosen O's site, or within 2.5 Å of it. At −1, r²SCAN searched for a form that traps two further electrons on metals, of which one lies within 4.2 Å of that site or of the ion. Where there is none, or the level (+1/−1) lies over the conduction edge, it's a shallow donor as far as this search shows, and any such trap is at most metastable. Its starts had the ion at or beside its site, so that form and level are for an ion that has had no time to diffuse away. Parting into a neutral vacancy and a distant ion is often lower, and is estimated apart, where both were calculated. That adds the vacancy's formation energy to that of the added ion that is its cell's lowest in r²SCAN, with no interaction or barrier. Charge 0 wasn't searched, since all three traps of one electron that we tested gave it to the band in a larger cell. A formation energy has the Fermi level at the same method's conduction edge, counts Cl from ½Cl₂ and O from ½O₂ at rest, and has Kumagai and Oba's correction for a charge's images. A level (q/q′) is the Fermi level at which those charges' lowest forms tie. Unless they say otherwise, levels are counted from the same method's conduction edge in the perfect cell, with its atoms at rest, so a positive one is in the band. The valence edge is that cell's highest filled level, and a level under it means that the holes would rather be in the band. Two charges' forms may lie at different places, and what is calculated from both then includes the energy of that move. A site that has no such form, as one that traps nothing, has no value. Two sites that lead to one form count once. Each quantity is over the sites that have it in all the methods shown, if there are at least four, and a method that lacks over a fifth of its sites isn't shown. Any groups are by the metals about the defect's anion, or for a level or a filling about the O that was taken out.", "film's_making": "The film is modelled by 7 cubic, periodic and stoichiometric cells of 174 atoms, with no surface and no hydrogen of their own. A learned potential cooled each from a melt, at 30 K/ps from 1,900 to 700 K, at no pressure. Most compositions were cooled more slowly, but those like this one then tend to crystallise. 1 more of this film's cells was dropped for beginning to crystallise. r²SCAN relaxed the cells to zero pressure, though a cube keeps a shear stress of about 1 GPa, and aged them: it put a vacancy (neutral, and +2) or a proton at each O, or a hydride beside each metal atom, relaxed, undid that and relaxed again, and kept any form that was over 0.04 eV lower with no O–O or metal–metal bond. A wider search can still find lower ones. A sputtered or ALD film isn't made so, and its structure may differ.", "known_errors": {"levels": "At 30 sites of ten such defects in three compositions, r²SCAN's search was repeated with up to twice the starts and other random shakes. Of their 55 forms, 51 kept their energy within 0.05 eV. The other four differed by 0.3 to 0.5 eV (20 to 35% of r²SCAN's mean gap), two each way, so a search can miss a lower form. The two that fell were among the five traps beside F or Cl, so the level (+1/−1) may well be too high, there by 0.15 eV. In cells four times as large, relaxed again in r²SCAN at the lower cutoff and with no new search, 55 formation energies moved by 0.13 eV, and 39 levels by 0.12 (root mean squares; both about 9% of that gap). Those of charged added O, of two holes and of two trapped electrons moved by up to 0.5. At the same structures, 16 r²SCAN levels differed in VASP by 0.04 eV, and 47 formation energies by 0.08 (root mean squares; 3 and 6% of that gap). At 15 sites this defect's formation energy at +1 was higher there, by 0.13 eV (9%) on average, for a reason that we haven't traced. From each method's conduction edge, 27 two-electron levels of added O, and of N, F or Cl in an O's place, lay on average 0.60 eV higher in r²SCAN than in the RPA with G₀W₀'s edge, and 0.42 higher in HSE06 (20 and 14% of G₀W₀'s gap). DD-PBE0's and HISS's differed from the RPA's by 2 and 4% of it (root mean squares)."}, "lab_check": {"levels": "No energy or level of this defect in an amorphous film was compared with a measurement, so those and their trends with composition are unchecked. In crystals, the enthalpies of making ZnCl₂, GaCl₃ and InCl₃ from their metals' oxides and Cl₂, with O₂ given off, were compared with measured ones, at 298 K and with r²SCAN's harmonic modes. HSE06's were 0.06 eV off for each Cl (a root mean square; 25% of these small enthalpies), within our bar of 0.2 eV, r²SCAN's 28%, DD-PBE0's 24% and HISS's 9%. HSE06's changes between metals were off by 12% of the measured changes, within our bar of 50%. None has dispersion, which would lower these open crystals, so errors may cancel there. HSE06's gap of amorphous InGaZnO₄ is 21% under measured ones, and DD-PBE0's and HISS's are 8 to 9% over."}, "density_g/cm³": 6.63, "sites": "7 in 7 cells, each an O that was chosen at random, apart from its cell's others", "of_which_are_in_a_lower_form_of_their_cell,_to_which_the_defect_led,_and_needn't_be_typical": 1, "of_which_had_their_hops_searched,_and_so_could_settle_lower": 7, "mean_gap_eV": {"r²SCAN": 0.85, "HSE06": 1.87, "DD-PBE0": 2.5, "HISS": 2.77, "HSE06, relaxed": 1.94}, "sites_with_a_form_from_r²SCAN's_search,_by_charge": {"+1": 7, "−1": 5}, "sites_with_no_trap_for_further_electrons_at_the_defect_in_r²SCAN,_which_alone_searched_them": 2, "sites_with_both_even_charges,_by_the_stablest_at_the_conduction_edge": {"r²SCAN": {"+1": 5}, "HSE06": {"+1": 5}, "DD-PBE0": {"+1": 5}, "HISS": {"+1": 5}, "HSE06, relaxed": {"+1": 4}}, "the level (+1/−1) from the conduction edge, in eV": {"sites": 4, "mean": {"r²SCAN": 1.76, "HSE06": 1.57, "DD-PBE0": 1.3, "HISS": 1.27, "HSE06, relaxed": 1.52}, "standard_deviation": {"r²SCAN": 0.41, "HSE06": 0.42, "DD-PBE0": 0.42, "HISS": 0.46, "HSE06, relaxed": 0.41}, "least": {"r²SCAN": 1.32, "HSE06": 1.15, "DD-PBE0": 0.86, "HISS": 0.83, "HSE06, relaxed": 1.11}, "most": {"r²SCAN": 2.31, "HSE06": 2.14, "DD-PBE0": 1.87, "HISS": 1.92, "HSE06, relaxed": 2.09}, "note": "It leaves out the 2 at which r²SCAN found no trap. At 4 of the 4 the trap is shallow in r²SCAN, and a larger cell may not hold it."}, "the formation energy at charge +1, in eV": {"sites": 6, "mean": {"r²SCAN": 0.53, "HSE06": 0.71, "DD-PBE0": 0.99, "HISS": 1.08, "HSE06, relaxed": 0.76}, "standard_deviation": {"r²SCAN": 0.36, "HSE06": 0.34, "DD-PBE0": 0.34, "HISS": 0.35, "HSE06, relaxed": 0.34}, "least": {"r²SCAN": 0.0, "HSE06": 0.25, "DD-PBE0": 0.53, "HISS": 0.74, "HSE06, relaxed": 0.28}, "most": {"r²SCAN": 0.91, "HSE06": 1.17, "DD-PBE0": 1.44, "HISS": 1.67, "HSE06, relaxed": 1.2}, "note": "At 2 of the 7 sites r²SCAN found no trap for further electrons at the defect."}, "the formation energy at charge −1, in eV": {"sites": 5, "mean": {"r²SCAN": 4.03, "HSE06": 3.83, "DD-PBE0": 3.56, "HISS": 3.62, "HSE06, relaxed": 3.78}, "standard_deviation": {"r²SCAN": 0.48, "HSE06": 0.54, "DD-PBE0": 0.55, "HISS": 0.73, "HSE06, relaxed": 0.54}, "least": {"r²SCAN": 3.5, "HSE06": 3.26, "DD-PBE0": 2.98, "HISS": 2.9, "HSE06, relaxed": 3.24}, "most": {"r²SCAN": 4.61, "HSE06": 4.54, "DD-PBE0": 4.26, "HISS": 4.59, "HSE06, relaxed": 4.47}, "note": "Those that have it needn't be typical. At 2 of the 7 sites r²SCAN found no trap for further electrons at the defect. At 5 of the 5 the trap is shallow in r²SCAN, and a larger cell may not hold it."}, "the energy of filling the same site's vacancy from ½Cl₂, from charge +2 to +1, with electrons at the conduction edge, in eV": {"sites": 4, "mean": {"r²SCAN": -1.4, "HSE06": -1.31, "DD-PBE0": -1.6, "HISS": -2.03, "HSE06, relaxed": -1.33}, "standard_deviation": {"r²SCAN": 0.29, "HSE06": 0.41, "DD-PBE0": 0.41, "HISS": 0.58, "HSE06, relaxed": 0.41}, "least": {"r²SCAN": -1.64, "HSE06": -1.72, "DD-PBE0": -2.01, "HISS": -2.67, "HSE06, relaxed": -1.75}, "most": {"r²SCAN": -0.98, "HSE06": -0.74, "DD-PBE0": -1.04, "HISS": -1.27, "HSE06, relaxed": -0.77}, "note": "Those that have it needn't be typical."}, "the Fermi level at which the ion at charge +1 would take two electrons and part into a neutral vacancy and a distant ion, from the conduction edge, in eV": {"sites": 4, "mean": {"r²SCAN": 1.36, "HSE06": 1.2, "DD-PBE0": 0.92, "HISS": 0.89, "HSE06, relaxed": 1.15}, "standard_deviation": {"r²SCAN": 0.47, "HSE06": 0.51, "DD-PBE0": 0.52, "HISS": 0.59, "HSE06, relaxed": 0.51}, "least": {"r²SCAN": 1.03, "HSE06": 0.88, "DD-PBE0": 0.6, "HISS": 0.48, "HSE06, relaxed": 0.82}, "most": {"r²SCAN": 2.05, "HSE06": 1.96, "DD-PBE0": 1.69, "HISS": 1.76, "HSE06, relaxed": 1.91}, "note": "Those that have it needn't be typical. At 2 of the 4 the vacancy is shallow in r²SCAN."}}